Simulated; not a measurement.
{"step": "W(CH3)6* → W(CH2)(CH3)5* + H*", "face": "W(110)", "about": "Part of a network of reactions for the thermal atomic layer deposition of W on itself. The slab was cut from the crystal at rev-vdW-DF2's lattice (a = 3.172 Å), and is 6.7 Å thick, with its lowest 50% of atoms held. In rev-vdW-DF2's tests of this slab with Cl, CO and an adatom, a finer k-mesh than the energies' moved an energy of adsorption by up to 0.04 eV (2.1%), a wider cell (where the site was the same) by 0.010 eV (0.5%), and more held layers by 0.02 eV (0.8%), where the percentages are of those energies' mean size.", "method": "Plane-wave PAW DFT in our DFT code. rev-vdW-DF2 made the structures and vibrations, from starts that learned potentials proposed, and r²SCAN+rVV10, optB88-vdW and RPBE are single points on those structures. optB88-vdW is close kin to rev-vdW-DF2, so their agreement shows little, and RPBE has no dispersion, so it binds large fragments too weakly. A star marks what is adsorbed. Each fragment is alone in its cell on a clean face, where a film that grows is crowded and rough. Energies are electronic, with no zero-point energy unless they say so. The slab is W64, with its lowest 32 atoms held, in a cell of 1.14 nm² by 27.5 Å, with a dipole correction. Its k-mesh is 3×3 for structures and 3×3 for energies, which are extrapolated from a Gaussian smearing of 0.2 eV. Each energy had a search for lower electronic states. rev-vdW-DF2's also tested for a magnet, and the other methods have spin only where it found one. Wavenumbers are with the slab held still, so by the reduced mass the stretch of a bond to one of its atoms is too low, by up to about half where that atom is much the lighter. Reactants and products are each at their lowest found, and apart, from runs that aren't among those timed here. For a metal complex that any cycle doses, a whole silane, H2, O2, O3 and N2O, that is only among the forms in which it lands from the gas. Free molecules and solids were relaxed in rev-vdW-DF2 too, in cells and meshes of their own, and each method has one cutoff for them and the slab. Atoms count as bonded within 1.22 times the sum of their covalent radii plus 0.1 Å, and hollows of different stacking aren't told apart.", "search": "The learned potential PET-MAD began 18 scans and 40 guesses with the bonds half made, and refined the lowest, which it also tried at 24 other places. Another learned potential climbed from 32 copies of the lowest tops. DFT tried 3 of the lowest paths, and a lower one may exist. Moves between sites and conformers are taken to be faster than the step. One calculator jumped between all these structures, which is the likely cause of any warning on its trajectory's energy.", "known_errors": ["Against 15 barriers of small molecules on Ru, Rh, Ir and NiAl, derived from measurements (three are those of functionals that match molecular beams, one of them RPBE), the mean absolute error was 0.41 eV (46% of the mean size) in rev-vdW-DF2, 0.50 (55%) in r²SCAN+rVV10, 0.35 (39%) in optB88-vdW and 0.16 (18%) in RPBE. On average rev-vdW-DF2 put the 7 from the gas 0.56 eV (77%) too low, the 5 splittings on the surface 0.29 eV (31%) too low and the 3 recombinations 0.28 eV (22%) too high. In rev-vdW-DF2, 29 differences between them of over 0.2 eV (0.87 on average) were 58% off, and 86% had the right sign. So rev-vdW-DF2 missed our pass mark (0.2 eV and 25%, with differences under 50% off and 85% right in sign). RPBE met it. Trends between faces are barely tested. No measured case had a halogen, a precursor or a large ligand, or was on Mo or a silicide.", "In all 26 whole reactions that were checked against tabulated enthalpies (of metal halides, carbonyls and RuO₄), all four methods put the way from the gaseous precursor to the film too far uphill, by a mean 1.6 to 1.9 eV a molecule (47% to 57% of the mean size). Their spread doesn't show this error, and how it's shared among the steps is unknown.", "A random 162 steps were searched again on PET-MAD alone, about three times as hard and from another seed. In rev-vdW-DF2 its top was over 0.1 eV lower (about 14% of a typical barrier) in 24, and that much higher in 11. Only 10 of the lower ones were converged saddles that lead to the products, and those were at most 0.5 eV lower.", "As a test of the program alone, VASP made r²SCAN+rVV10 single points on the same structures for 1099 steps of smaller fragments without spin. Its barriers differed from our DFT code's by a mean 0.004 eV (0.6% of their mean size), and by at most 0.03."], "outcome": "The top is a saddle that was converged on DFT's forces, with a negative curvature along its mode. DFT relaxations from its two sides gave the structures before and after it. Those could stop at 0.05 eV/Å, so either may be a shelf and no true minimum.", "top_above_the_reactants_eV": {"rev-vdW-DF2": 0.41, "r²SCAN+rVV10": 0.43, "optB88-vdW": 0.47, "RPBE": 0.58, "range": "0.17 eV, 36% of their mean size (0.06 eV without RPBE)"}, "top_above_the_free_molecule_eV": {"rev-vdW-DF2": -0.43, "r²SCAN+rVV10": -0.62, "optB88-vdW": -0.41, "RPBE": 0.91, "range": "1.53 eV, 258% of their mean size (0.21 eV without RPBE)", "signs": "differ, but only by RPBE's"}, "reaction_energy_eV": {"rev-vdW-DF2": -3.23, "r²SCAN+rVV10": -3.65, "optB88-vdW": -2.73, "RPBE": -1.92, "range": "1.73 eV, 60% of their mean size (0.92 eV without RPBE)", "signs": "agree"}, "rates": {"about": "By transition-state theory, at kT/h over the highest in free energy of the top and the two sides, with no tunnelling, diffusion or count of equivalent paths. Where two fragments meet, a constant is per site, and is to be multiplied by both coverages. The adsorbate's atoms vibrate harmonically on a rigid slab, with imaginary modes and those under 50 cm⁻¹ raised to that, which understates the entropy of what is loosely bound.", "°C": [200, 300, 400], "forward": {"rev-vdW-DF2_zero_point_change_to_the_top_eV": -0.14, "rev-vdW-DF2_prefactor_over_the_top_at_300_°C_per_s": "1.6e+12", "log10_rate_constant_per_s": {"rev-vdW-DF2": [9.3, 9.9, 10.2], "r²SCAN+rVV10": [9.1, 9.7, 10.1], "optB88-vdW": [8.7, 9.3, 9.8], "RPBE": [7.5, 8.3, 9.0], "range": [1.8, 1.6, 1.2], "range_without_RPBE": [0.6, 0.6, 0.4]}}, "backward": {"rev-vdW-DF2_zero_point_change_to_the_top_eV": 0.06, "rev-vdW-DF2_prefactor_over_the_top_at_300_°C_per_s": "2.3e+15", "log10_rate_constant_per_s": {"rev-vdW-DF2": [-24.2, -17.2, -12.2], "r²SCAN+rVV10": [-29.0, -21.1, -15.6], "optB88-vdW": [-19.5, -13.3, -8.9], "RPBE": [-12.2, -7.2, -3.7], "range": [16.8, 13.9, 11.9], "range_without_RPBE": [9.5, 7.8, 6.7]}}, "from_the_gas": {"about": "Of an ideal gas that is trapped at every collision, and then either leaves or takes this step, on 15 sites a nm².", "collisions_per_site_and_s_at_10_Pa": [4900.0, 4400.0, 4100.0], "log10_chance_per_collision": {"rev-vdW-DF2": [0.0, -0.1, -0.2], "r²SCAN+rVV10": [0.0, 0.0, 0.0], "optB88-vdW": [0.0, -0.1, -0.3], "RPBE": [-12.4, -10.9, -9.8], "range": [12.4, 10.9, 9.8], "range_without_RPBE": [0.0, 0.1, 0.3]}}}, "in_rev-vdW-DF2": {"apart": {"W(CH3)6*": "H to 1 W (×2)", "W(CH2)(CH3)5*": "W to 3 W; C to 2 W (×2); H to 1 W (×2); C to 1 W; C to 3 W", "H*": "H to 3 W"}, "along_the_path": {"before": {"eV_against_the_top_on_the_structures_mesh": -0.35, "parting_C2–H4_Å": 1.14, "bonded": "H to 1 W"}, "top": {"eV_against_the_top_on_the_structures_mesh": 0.0, "parting_C2–H4_Å": 1.49, "bonded": "C to 1 W; H to 2 W; H to 1 W"}, "after": {"eV_against_the_top_on_the_structures_mesh": -1.46, "parting_C2–H4_Å": 2.8, "bonded": "C to 3 W; H to 3 W; H to 1 W"}}, "at_the_top": {"bonds_to_the_slab_Å": {"C2–W(s)": [2.35], "H4–W(s)": [1.85, 2.15], "H15–W(s)": [2.13]}, "own_bonds_Å": {"W1–C2": 2.09, "W1–C6": 2.13, "W1–C10": 2.19, "W1–C14": 2.21, "W1–C18": 2.19, "W1–C22": 2.13}, "bader_charge_e": -0.45, "bader_charges_e": {"W1": 1.98, "C2": -0.65, "C6": -0.39, "C10": -0.27, "C14": -0.34, "C18": -0.28, "C22": -0.37}, "work_function_eV": {"clean": 5.02, "with_it": 4.46}, "d_band_centre_of_the_bonded_atoms_when_clean_eV": 0.0, "largest_move_of_a_slab_atom_Å": 0.12, "wavenumbers_cm-1": "1062i 27 34 50 75 82 87 93 120 160 199 206 216 238 254 278 301 321 347 366 388 403 437 461 490 492 505 569 588 608 621 638 653 680 713 727 772 794 801 812 823 1063 1161 1170 1178 1205 1243 1339 1356 1365 1367 1375 1379 1391 1405 1415 1430 1544 2498 2834 2864 2881 2896 2907 2912 2934 2946 2974 2983 2991 3022 3027 3029 3036 3045", "structure_Å": "W1 0.00 0.00 4.11; C2 1.08 -0.71 2.47; H3 2.11 -0.43 2.77; H4 0.72 0.36 1.49; H5 0.95 -1.81 2.47; C6 0.97 1.89 4.14; H7 2.05 1.65 4.16; H8 0.74 2.56 4.98; H9 0.77 2.44 3.20; C10 -1.43 -1.03 5.42; H11 -2.49 -0.90 5.19; H12 -1.18 -2.11 5.33; H13 -1.24 -0.72 6.46; C14 -1.55 -0.79 2.76; H15 -1.49 0.05 1.98; H16 -2.59 -0.84 3.09; H17 -1.23 -1.78 2.37; C18 -1.65 1.43 4.27; H19 -1.55 2.18 3.46; H20 -2.67 1.01 4.24; H21 -1.52 1.96 5.23; C22 1.23 -0.82 5.64; H23 2.27 -0.61 5.32; H24 1.13 -1.90 5.80; H25 1.06 -0.30 6.60; W(s) 1.18 -0.80 0.12; W(s) 0.25 1.80 -0.02; W(s) -1.62 -0.84 0.05"}}, "notes": ["W(CH3)6* is taken as it lands from the gas, with no full bond from its W to the slab. A form with one may be much lower, and may be the one in which it lands on another face.", "In RPBE the reactant lies above the free molecule at this structure, so that method's rates here mean little."], "run_times": ["a search for a fragment's poses with the learned potential PET-MAD (89 atoms): 1,206 s on 16 vCPUs (Intel Xeon).", "a search for a step's saddles with the learned potential PET-MAD (89 atoms): 1,854 s on 16 vCPUs (Intel Xeon).", "rev-vdW-DF2 search for a saddle and its ends in our DFT code, with the learned potential PET-MAD choosing the steps, 2 runs (89 atoms): 520 to 3,070 s each on 16 vCPUs (AMD EPYC, Intel Xeon).", "rev-vdW-DF2 relaxation of a slab in our DFT code (64 atoms): 78 s on 16 vCPUs (Intel Xeon).", "rev-vdW-DF2 single point on a slab in our DFT code, with a search for lower electronic states, 3 runs (64 to 89 atoms): 57 to 332 s each on 16 vCPUs (AMD EPYC, Intel Xeon).", "r²SCAN+rVV10 single point on a slab in our DFT code, with a search for lower electronic states, 2 runs (64 to 89 atoms): 188 to 232 s each on 16 vCPUs (AMD EPYC, Intel Xeon).", "optB88-vdW single point on a slab in our DFT code, with a search for lower electronic states, 2 runs (64 to 89 atoms): 48 to 156 s each on 16 vCPUs (AMD EPYC, Intel Xeon).", "RPBE single point on a slab in our DFT code, with a search for lower electronic states, 2 runs (64 to 89 atoms): 58 to 76 s each on 16 vCPUs (AMD EPYC, Intel Xeon).", "searches for saddles and their ends with a learned potential, and not DFT (89 atoms): 24 s on one shared H100.", "rev-vdW-DF2 force constants of an adsorbate by finite differences in our DFT code, 5 runs (89 atoms): 1,238 to 1,956 s each on 16 vCPUs (AMD EPYC, Intel Xeon)."]}